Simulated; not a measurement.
{"formula": "AgCuGa2O4", "space_group": "P-6m2", "property": "point defect", "of": {"defect": "N on O's site", "site": ["O", "2g", 0, 0, 0.1763]}, "method": {"name": "HSE06 supercell at one k-point, with the atoms held where r²SCAN left them after a search in PBEsol, and corrected for its size", "program": "VASP 6.6.1, with our DFT code for the band gap and the permittivities, and pydefect 0.10.1 for the correction"}, "notes": ["Charges from +1 to −1 were calculated, in a supercell of 96 atoms whose images lie 10.3 Å apart. There, at one mean-value k-point, away from Γ, VASP relaxed nine defect structures with PBEsol, and then, with r²SCAN, the best at each charge that the defect held. A relaxation stops, often at its first step in the second functional, once it is predicted to gain under 4 meV more in the first or 8 meV in the second, and that gain is counted. One that runs out of steps may have up to 50 meV left. The size correction (after Kumagai and Oba) uses a static permittivity of 7.6 to 11.6 by axis. Of two sites it is on the one that is lowest at a charge of −1, by 0.10 eV in PBEsol. Its other charges were started only there, and on another site its levels may differ.", "Only the nearest neighbours are listed, so longer bonds may be left out.", "The remaining notes are on the crystal's structure and ground state.", "r²SCAN binds monovalent Cu in oxides too weakly against divalent Cu and the metal, by about 0.1 eV for each Cu atom in our test against measurement. So it makes Cu₂O unstable against CuO and Cu, though the real one is stable.", "r²SCAN puts Cu's and Ag's filled d levels too high, so such a compound's gap is typically 0.8 to 1.5 eV too narrow, and can close."], "caution": "Some of these results are doubtful; see the notes after them.", "values": {"host_band_gap_eV": 1.64, "stable_charges": [0, -1], "transition_levels": [{"charges": "0/-1", "above_valence_band_eV": null, "below_conduction_band_eV": null}]}, "structure": {"cell": {"a": 2.976, "c": 11.924}, "sites": [["Ag", "1a", 0, 0, 0], ["Cu", "1d", "1/3", "2/3", 0.5], ["Ga", "2i", "2/3", "1/3", 0.2605], ["O", "2g", 0, 0, 0.1763], ["O", "2h", "1/3", "2/3", 0.3449]], "relaxed_in": "r²SCAN", "starting_structure": "a calculated one from the Open Quantum Materials Database"}, "ground_state": {"method": "r²SCAN", "program": "our DFT code", "energy_above_hull_meV_per_atom": 31, "magnetic_order": "none"}, "notes_on_the_results": {"notes": ["VASP then ran HSE06 on two of the defect's structures and on the perfect cell, with the atoms held. Those are the states that were stable in r²SCAN or might become so, and the hybrid hasn't tested any other charge. The valence-band top is the perfect cell's highest level, moved by r²SCAN's step from its k-point to the true top, and the gap of 1.6 eV is HSE06's by our DFT code.", "A carrier is widely spread in the hybrid. In so small a cell its exchange with itself and the size correction then make its level too deep, so that isn't settled. In our tests such acceptors came out 0.15 to 0.35 eV deeper than measured.", "As the Fermi level rises through the gap, the defect's charge goes from 0 to −1. (0/−1) isn't settled, and came out 0.36 eV above the valence-band top and 1.28 eV below the conduction-band bottom. No positive state was found to be stable in the gap.", "Counting from the valence-band top, the study from r²SCAN's energies, in the same gap, has (0/−1) not settled.", "At a charge of −1, it has 3 Ga at 1.95 Å and 1 Ag at 2.03 Å, where O had 3 Ga at 1.99 Å and 1 Ag at 2.10 Å. At a charge of 0, with one unpaired electron and 61% of the atoms' spin on four Cu, it has 3 Ga at 1.95 Å and 1 Ag at 2.03 Å, where O had 3 Ga at 1.99 Å and 1 Ag at 2.10 Å.", "At a charge of 0 a carrier has a wide orbital, which in so small a cell gains up to 0.12 eV too much by exchange with itself, so it may be bound that much less."], "on_the_method": {"known_error": "Only two deep acceptors' levels were checked, which were 0.06 and 0.13 eV deeper than measured."}}, "run_times": {"this_property": ["Our DFT code, r²SCAN single point (8 atoms, 128 k-points): 8 s on 4 vCPUs (AMD EPYC).", "Our DFT code, HSE06 single point with band energies (8 atoms, 243 k-points, bands at 4 k-points): 70 s on 16 vCPUs (AMD EPYC).", "Our DFT code, r²SCAN single point with band energies (8 atoms, 300 k-points, bands at 4 k-points): 6 s on 4 vCPUs (AMD EPYC).", "Our DFT code, r²SCAN DFPT Γ-point phonons, permittivity and Born charges with their ground state (8 atoms, 363 k-points, further k-points of its own for the field's response): 34 s on 16 vCPUs (AMD EPYC).", "pydefect, finite-size charge corrections, 9 runs: 2 to 3 s each on 4 vCPUs (AMD EPYC), summing to 25 s.", "Its runs, timed or not, include those on the perfect crystal, and the semilocal search for the defect's structures."]}}